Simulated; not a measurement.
{"formula": "FePS", "space_group": "Pmn2_1", "property": "Bader charges", "method": {"name": "r²SCAN, with Bader's analysis of the density", "program": "our DFT code", "known_error": "In our tests on over 100 crystals, our DFT code's and VASP's mean charges of an element differed by 0.01 e in the median, and by about 0.3 e at most, in perchlorates, where our DFT code's match a calculation with all the electrons."}, "notes": ["A Bader charge is not an oxidation state: in a salt it's usually smaller, and in an alloy it also counts how the atoms share the space.", "Our own script averages the atoms' charges, and gives any maximum of the density on a bond between two like atoms of a non-metal or metalloid to those atoms.", "Electrons between the atoms, as in an electride, count as an atom's unless the density has a maximum there.", "The remaining notes are on the crystal's structure and ground state.", "r²SCAN can give a metal moments that are too large, or that the real one lacks, and can choose the wrong order."], "values": {"mean_charges_e": {"Fe": 0.63, "P": 0.01, "S": -0.64}, "mean_basin_volumes_Å3": {"Fe": 9.4, "P": 14.8, "S": 16.2}}, "structure": {"cell": {"a": 3.141, "b": 4.658, "c": 5.519}, "sites": [["Fe", "2a", 0, 0.2488, 0], ["P", "2a", 0, 0.4357, 0.3701], ["S", "2a", 0, 0.0713, 0.6217]], "relaxed_in": "r²SCAN", "starting_structure": "a calculated one from the Open Quantum Materials Database"}, "ground_state": {"method": "r²SCAN", "program": "our DFT code", "energy_above_hull_meV_per_atom": 28, "magnetic_order": "antiferromagnetic"}, "notes_on_the_results": {"notes": ["The remaining notes are on the crystal's structure and ground state.", "The crystal lies 28 meV per atom above another structure of this formula, one from our own calculations in space group P2_1/c."]}, "run_times": {"this_property": ["Our DFT code, r²SCAN single point with Bader charges (6 atoms, 1,152 k-points, spin-polarised): 38 s on 16 vCPUs (Intel Xeon)."]}}